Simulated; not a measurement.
{"formula": "AgCd2GaS4", "space_group": "I-42m", "property": "lattice thermal conductivity", "of": {"temperature_K": 300}, "method": {"name": "the phonons' Boltzmann equation with three-phonon, four-phonon and isotope scattering, and wave-like tunnelling between branches, on forces from r²SCAN", "program": "The DFT code, phono3py 4.13 and FourPhonon 1.3, with our own scripts for the force constants", "known_error": "In our test of r²SCAN near 300 K on 44 crystals that are bonded in three dimensions, it lay typically 13% above single crystals' measured values and 50% above polycrystals', and one in ten was off by a factor of 2."}, "notes": ["The crystal is taken as perfectly ordered, and any mixing of its elements on one kind of site, as in a solid solution, would usually lower the conductivity, and greatly if their masses differ widely.", "The conductivity is a mean over directions, for the perfect lattice as it is at 0 K, whether or not that survives to this temperature.", "The force constants were fitted to the forces in 140 randomly displaced supercells, with Born charges found by perturbation theory with r²SCAN.", "The strongest bonds set the cubic forces' share, which says little of a loosely held atom.", "The carriers' medians are weighted by the heat that each mode carries, and that of the free path needn't be the product of the other two. These medians follow whichever modes still carry the heat, so more scattering can raise them.", "Branches are counted from the lowest at each wavevector.", "The phonons' mesh has 1,210 wavevectors, and a listed mode's share of the heat is that of all its equivalent wavevectors together. The modes nearest Γ also stand for the longer waves that the mesh misses, so their shares, and those of the lowest frequencies, depend on the mesh. The four-phonon rates are sampled at random, so the lifetime and share of a mode that is scattered mostly that way can be far off.", "Tunnelling between branches is in the conductivity, and is left out of the shares of the heat and of the medians.", "The grains' walls are taken to scatter every phonon. The values by axis within one grain have the bulk crystal's tunnelling.", "Wavevectors q are in the reciprocal axes of the conventional cell.", "The remaining notes are on the crystal's structure and ground state.", "r²SCAN puts Cu's and Ag's filled d levels too high, so such a compound's gap is typically 0.6 to 1.1 eV too narrow, and can close."], "structure": {"cell": {"a": 5.829, "c": 11.036}, "sites": [["Ag", "2a", 0, 0, 0], ["Cd", "4d", 0, 0.5, 0.25], ["Ga", "2b", 0, 0, 0.5], ["S", "8i", 0.2292, 0.2292, 0.3834]], "relaxed_in": "r²SCAN", "starting_structure": "a calculated one from the Alexandria database"}, "values": {"conductivity_W_per_m_K": 2.3, "conductivity_by_axis_W_per_m_K": {"a": 2.3, "b": 2.3, "c": 2.2}, "isotopically_pure_conductivity_W_per_m_K": 2.3, "conductivity_in_100_nm_grains_W_per_m_K": 1.3, "conductivity_by_axis_within_one_100_nm_grain_W_per_m_K": {"a": 1.4, "b": 1.4, "c": 1.3}, "frequency_below_which_heat_is_carried_in_100_nm_grains_cm-1": {"50%": 35, "90%": 98}, "percent_of_heat_by_the_lowest_three_branches_in_100_nm_grains": 61, "lattice_thermal_diffusivity_mm2_per_s": 1.4, "isochoric_heat_capacity_MJ_per_m3_K": 1.63, "heat_carriers": {"median_free_path_nm": 69, "median_speed_km_per_s": 1.9, "median_lifetime_ps": 31, "percent_of_heat_capacity_that_carries_half_the_heat": 0.47}, "frequency_below_which_heat_is_carried_cm-1": {"50%": 25, "90%": 74}, "percent_of_heat_by_frequency_cm-1": {"0 to 20": 30, "20 to 40": 43, "40 to 60": 11, "60 to 80": 9, "80 to 100": 2, "100 to 120": 1, "over 120": 5}, "percent_of_heat_by_branch": {"1": 34, "2": 28, "3": 15, "4": 2, "5": 4, "6": 4, "7 to 24": 14}, "modes_that_carry_the_most_heat": [{"branch": 2, "at": "q = (1/11, 0, 0)", "equivalent_wavevectors": 4, "frequency_cm-1": 12, "speed_km_per_s": 2.2, "lifetime_ps": 190, "percent_of_heat": 5.2}, {"branch": 1, "at": "q = (1/11, 0, 0)", "equivalent_wavevectors": 4, "frequency_cm-1": 11, "speed_km_per_s": 2.1, "lifetime_ps": 200, "percent_of_heat": 4.8}, {"branch": 3, "at": "q = (1/11, 0, 0)", "equivalent_wavevectors": 4, "frequency_cm-1": 21, "speed_km_per_s": 4.0, "lifetime_ps": 48, "percent_of_heat": 4.5}, {"branch": 1, "at": "q = (1/11, 0, 1/5)", "equivalent_wavevectors": 8, "frequency_cm-1": 12, "speed_km_per_s": 1.5, "lifetime_ps": 170, "percent_of_heat": 4.1}, {"branch": 2, "at": "q = (1/11, 0, 1/5)", "equivalent_wavevectors": 8, "frequency_cm-1": 21, "speed_km_per_s": 2.3, "lifetime_ps": 60, "percent_of_heat": 3.5}, {"branch": 1, "at": "q = (2/11, 1/11, 1/5)", "equivalent_wavevectors": 16, "frequency_cm-1": 23, "speed_km_per_s": 2.0, "lifetime_ps": 49, "percent_of_heat": 3.0}, {"branch": 3, "at": "q = (1/11, 0, 1/5)", "equivalent_wavevectors": 8, "frequency_cm-1": 33, "speed_km_per_s": 3.7, "lifetime_ps": 18, "percent_of_heat": 2.8}, {"branch": 3, "at": "q = (0, 0, 1/5)", "equivalent_wavevectors": 2, "frequency_cm-1": 24, "speed_km_per_s": 3.8, "lifetime_ps": 52, "percent_of_heat": 2.6}], "heat_capacity_weighted_anharmonic_linewidth_percent_of_frequency": 2.1, "cubic_forces_at_classical_thermal_displacements_percent_of_harmonic": 22, "four_phonon_percent_of_heat_carrying_phonons_scattering": 31, "tunnelling_percent_of_conductivity": 4}, "ground_state": {"method": "r²SCAN", "program": "dft", "energy_above_hull_meV_per_atom": 1, "magnetic_order": "none"}, "notes_on_the_results": {"notes": ["The conductivity would be 59% higher without four-phonon scattering, and unchanged in the relaxation-time approximation.", "Our own correction for the longest sound waves, which phono3py's mesh samples poorly, gives 15% of the conductivity.", "Tunnelling isn't calculated again for the mean values without four-phonon scattering, with one isotope of each element and in grains, but is held at 0.08 W/(m K).", "By the fitted force constants, the lowest optical mode at Γ is 42 cm⁻¹, moving the atoms mostly perpendicular to c, with 52% of its kinetic energy on Ag, 35% on Cd and 12% on S; and the lowest mode of the waves that double the cell, at q = (1/2, 1/2, 0), is 37 cm⁻¹, with 44% of its kinetic energy on Ag, 39% on Cd and 16% on S. Under 40 cm⁻¹ the fit can be off by tens of cm⁻¹, and can hide a weak instability.", "A separate calculation of its harmonic spectrum, by frozen waves, found no imaginary mode at its own wavevectors."]}, "run_times": {"this_property": ["Drawing of randomly displaced supercells: 1 s on 4 vCPUs (AMD EPYC).", "r²SCAN single point, 80 runs: from 9 s (32 atoms, 12 k-points) to 26 s (40 atoms, 16 k-points) on 16 vCPUs, summing to 18 min.", "r²SCAN single point, 64 runs: from 18 s (24 atoms, 12 k-points) to 44 s (32 atoms, 9 k-points) on 4 vCPUs (AMD EPYC), summing to 26 min.", "r²SCAN DFPT permittivity and Born charges with their ground state (8 atoms, 147 k-points, further k-points of its own for the field's response): 33 s on 16 vCPUs (AMD EPYC).", "phono3py and FourPhonon, phonon Boltzmann transport with three-phonon scattering and randomly sampled four-phonon processes, after a fit of force constants to given forces (8 atoms, 1,210 three-phonon q-points): 3.5 min on 16 vCPUs (AMD EPYC).", "Together these used 7.7 vCPU-hours."]}}